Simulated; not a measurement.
{"formula": "La3Co2Ge4", "space_group": "C2/m", "property": "Bader charges", "method": {"name": "r²SCAN, with Bader's analysis of the density", "program": "our DFT code", "known_error": "In our tests on over 100 crystals, our DFT code's and VASP's mean charges of an element differed by 0.01 e in the median, and by about 0.3 e at most, in perchlorates, where our DFT code's match a calculation with all the electrons."}, "notes": ["Sites are numbered by element in the order of the structure's list, and are given only where an element's atoms differ by 0.05 e or more.", "A Bader charge is not an oxidation state: in a salt it's usually smaller, and in an alloy it also counts how the atoms share the space.", "Our own script averages the atoms' charges, and gives any maximum of the density on a bond between two like atoms of a non-metal or metalloid to those atoms.", "Electrons between the atoms, as in an electride, count as an atom's unless the density has a maximum there.", "The remaining notes are on the crystal's structure and ground state.", "r²SCAN puts the magnetic metals Cr, Fe and Co too low in energy beside many of their compounds, so one that has been made can seem unstable, most of all where that element is among its competing phases.", "r²SCAN can give a metal moments that are too large, or that the real one lacks, and can choose the wrong order."], "caution": "The crystal's structure or ground state is in some doubt; see the notes after the results.", "structure": {"cell": {"a": 11.51, "b": 4.247, "c": 8.381, "beta": 108.71}, "sites": [["La", "2a", 0, 0, 0], ["La", "4i", 0.3855, 0, 0.3177], ["Co", "4i", 0.302, 0, 0.6392], ["Ge", "4i", 0.1169, 0, 0.3946], ["Ge", "4i", 0.2844, 0, 0.9208]], "relaxed_in": "r²SCAN", "starting_structure": "a calculated one from the Alexandria database"}, "values": {"mean_charges_e": {"La": 1.4, "Co": -0.28, "Ge": -0.91}, "charges_of_unlike_sites_e": {"Ge1": -0.88, "Ge2": -0.94}, "mean_basin_volumes_Å3": {"La": 22.7, "Co": 15.3, "Ge": 23.8}}, "ground_state": {"method": "r²SCAN", "program": "our DFT code", "energy_above_hull_meV_per_atom": 34, "magnetic_order": "antiferromagnetic"}, "notes_on_the_results": {"notes": ["The remaining notes are on the crystal's structure and ground state.", "A non-collinear magnetic order, of which none was calculated, is likely to be lower.", "In its magnetic order, a distortion strains the crystal by up to 0.3% and shifts atoms by up to 0.02 Å, which is averaged out in the structure that is given."]}, "run_times": {"this_property": ["Our DFT code, r²SCAN single point with Bader charges (18 atoms, 288 k-points, spin-polarised): 2.6 min on 16 vCPUs (AMD EPYC)."]}}